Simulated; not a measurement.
{"material": "amorphous In₆₀Sn₃₅Ga₅ oxide", "nominal_atomic_percent": {"Ga": 1.87, "In": 22.43, "O": 62.62, "Sn": 13.08}, "how_its_cells_were_made": "The learned potential PET-MAD-S 1.6 cooled 6 melts of about 99 atoms (starting temperature 3600 to 3900 K) at 79 to 85 K/ps, with its pressure corrected to DFT's, to 45% of their starting temperature, and then to 300 K in a few ps. VASP, in r²SCAN+rVV10 without spin, then relaxed each glass's atoms and volume at 0 K. Springs kept the hot anions from pairing. So fast a quench leaves more disorder than a real glass has, and the composition may really crystallise or unmix.", "cell": "Number 1 of 6. One cell's values scatter about the glass's.", "atoms_in_the_cell": {"Ga": 2, "In": 22, "O": 62, "Sn": 13}, "structure": {"method": "A learned potential's quench, last relaxed in r²SCAN+rVV10 by our DFT code.", "cubic_cell_side_angstrom": 11.041, "positions_angstrom": {"Ga": [[1.79, 10.43, 8.95], [5.82, 6.93, 2.06]], "In": [[9.9, 2.84, 5.79], [9.58, 8.25, 6.87], [10.99, 7.45, 10.04], [1.45, 4.33, 11.01], [9.68, 10.81, 9.3], [3.97, 1.78, 10.07], [7.37, 0.19, 6.54], [7.32, 2.94, 8.71], [0.32, 5.29, 3.24], [7.82, 3.53, 2.57], [6.6, 8.49, 4.79], [0.88, 10.92, 5.8], [0.58, 1.85, 2.91], [8.28, 9.09, 1.02], [3.32, 9.96, 3.5], [10.04, 5.13, 7.98], [4.37, 4.83, 7.29], [4.9, 9.56, 0.2], [3.53, 7.57, 8.66], [3.49, 6.9, 4.64], [8.61, 5.49, 10.92], [1.15, 10.38, 0.79]], "O": [[4.33, 0.62, 3.12], [10.99, 9.17, 5.38], [2.12, 5.37, 4.41], [4.41, 3.56, 4.76], [8.11, 7.39, 5.72], [1.67, 1.79, 5.85], [10.35, 0.22, 0.28], [7.18, 1.78, 3.77], [7.14, 4.38, 4.39], [4.3, 6.81, 0.77], [10.89, 3.22, 7.61], [3.16, 9.36, 1.31], [8.93, 10.21, 7.46], [10.9, 7.03, 7.92], [0.28, 3.44, 4.28], [5.85, 9.25, 6.67], [0.58, 8.42, 1.34], [1.47, 5.69, 1.56], [8.24, 4.77, 8.98], [3.56, 4.01, 0.72], [5.55, 3.23, 9.9], [6.0, 3.71, 7.16], [6.1, 0.05, 8.34], [5.25, 8.47, 9.55], [3.43, 1.21, 8.06], [4.65, 5.8, 3.14], [2.26, 3.03, 9.62], [9.49, 4.9, 5.91], [9.54, 9.63, 2.68], [8.31, 3.49, 0.54], [6.28, 8.65, 1.41], [2.08, 7.32, 10.24], [10.77, 5.25, 10.14], [4.23, 5.66, 9.16], [7.25, 7.08, 3.28], [10.19, 0.94, 4.81], [5.51, 1.01, 5.85], [0.67, 0.48, 7.92], [7.95, 9.94, 10.19], [10.39, 6.95, 3.97], [9.27, 7.39, 0.25], [9.51, 1.88, 2.42], [8.94, 1.76, 9.52], [2.53, 3.98, 6.96], [0.32, 9.5, 9.64], [8.0, 2.21, 6.57], [2.94, 10.34, 5.55], [4.74, 8.42, 3.9], [2.49, 2.85, 3.07], [7.71, 10.24, 4.75], [7.58, 0.09, 1.77], [2.1, 8.04, 3.42], [8.18, 7.71, 8.42], [9.29, 4.96, 2.77], [1.19, 10.82, 2.95], [0.42, 2.8, 0.96], [3.9, 6.75, 6.68], [3.08, 9.5, 8.08], [5.16, 0.58, 0.26], [6.63, 5.64, 0.78], [5.76, 3.05, 1.96], [2.42, 0.23, 10.46]], "Sn": [[5.88, 1.03, 2.1], [2.43, 7.43, 1.24], [9.68, 2.08, 0.35], [0.12, 8.69, 3.4], [6.9, 9.15, 8.63], [2.3, 3.48, 5.02], [4.38, 10.77, 6.98], [8.54, 5.96, 4.41], [4.13, 3.94, 2.7], [1.66, 2.34, 7.85], [5.04, 5.0, 10.81], [8.73, 0.29, 3.47], [6.26, 2.83, 5.38]]}}, "density": {"method": "The volume that VASP's r²SCAN+rVV10 gave after the learned potential's quench.", "known_error": "It was 4% from the measured density (root mean square) in 45 oxide glasses and dense films.", "g_per_cm3": 6.42}, "thermal_conductivity": {"method": "Calculated by the harmonic theory of Allen and Feldman, in r²SCAN+rVV10 without spin, by our plane-wave PAW DFT code. That relaxed the cell's atoms again at its volume, to 0.003 eV/Å, and found its force constants by perturbation theory, at 500 eV and Γ. They were interpolated to 4×4×4 wavevectors, with the long-ranged forces of the Born charges. A mode's diffusivity sums its couplings to the others by the heat flux, and we gave that sum's delta function a Gaussian's standard deviation of 1 meV, which is four spacings of the lower half of the modes. The modes have Bose–Einstein statistics, and the structure is frozen at every temperature. Anharmonicity, the long free paths of sound waves, any electrons' heat and a film's interfaces are left out.", "known_error": "It usually reads low, and it failed its check on films. For about 55 bulk oxide glasses at room temperature, it gave a median 0.8 of the measured value, and 0.65 to 1.1 for eight in ten. About a quarter of those were measured as diffusivities, which we multiplied by our own heat capacities. For 19 oxide and nitride films the median was 0.8 too, but that range was 0.5 to 1.6, and it predicted the changes between one laboratory's films no better than assuming none. In–Zn and In–Ga–Zn oxides read 0.45 to 0.75, and no oxide of Hf or Zr could be checked. Other temperatures are nearly unchecked, and the cold values can be much lower still, as Si₃N₄'s was at 100 K.", "cautions": ["Some of these results are doubtful; see the notes after them."], "at_300_k_w_per_m_k": 0.748, "along_x_y_and_z_at_300_k_w_per_m_k": [0.714, 0.762, 0.767], "by_temperature_w_per_m_k": {"100 K": 0.432, "150 K": 0.558, "200 K": 0.645, "250 K": 0.705, "300 K": 0.748, "400 K": 0.8, "500 K": 0.828, "600 K": 0.844}, "notes_on_the_results": {"cautions": ["In this cell, the Bragg reflections are near or over our limit for a glass, so there may be some crystalline order."]}}, "dielectric_response": {"method": "Perturbation theory in r²SCAN+rVV10 by our DFT code, on a shifted 2×2×2 mesh, with the ions' part from the harmonic modes at Γ. One soft mode can dominate that part in a cell.", "known_error": "These weren't themselves checked against measurements. In 356 oxide cells both constants were a median 2% above those of a method in VASP, whose static constant erred by about 25% against measured oxides. That one was 1.6 to 1.8 times too high for five of nine films with much La or Zr, and only 0.4 to 0.6 of the four highest measured constants, those of Nb₂O₅, SrTa₂O₆, LaLuO₃ and a bismuth borate.", "electronic_dielectric_constant": 4.25, "static_dielectric_constant": 14.2, "mean_born_charges_e": {"Ga": 2.99, "In": 3.27, "O": -2.08, "Sn": 3.95}}, "run_times": ["r²SCAN+rVV10 relaxation, perturbation theory with a field and Allen–Feldman sums in our DFT code (99 atoms): 681 s on 16 vCPUs (AMD EPYC)."]}